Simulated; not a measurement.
{"material": "AlN with Mg on 37.5% of the cation sites and W on 12.5% of the cation sites, stress-free", "series": ["AlN with 3n Mg on cation sites and n W on cation sites, in a cell of 48 formula units, stress-free: the number n changes"], "method": "Plane-wave PAW DFT in our DFT code, with static nuclei, in a neutral periodic cell of 48 formula units, Al24Mg18W6N48. Structures were searched with the learned potential PET-MAD, which also proposed the steps, and relaxed on r²SCAN+rVV10's forces at the k-point (¼, ¼, ¼). Values in r²SCAN, PBEsol and LDA are each relaxed again in that functional, on its own lattice, and HSE06's are single points on the r²SCAN+rVV10 structures. Energies, gaps and charges are taken on four k-points that include Γ, after a search for lower electronic states, which also tries spin in the main method, and in the others if the gap is narrow. A gap is between the last filled and the first empty level there, a defect's included. The smooth cutoff is centred at 570 eV, or 510 eV in HSE06. The cell's size and c/a are free, and it keeps its hexagonal or cubic shape. The cations are in one fixed quasi-random arrangement. Coordinations are Hoppe's effective ones, with their weighted bond lengths. The layered structure is the wurtzite's own cell, relaxed with each column's mean buckling held at zero, so it needn't be a minimum. Rock salt and zinc blende have a quasi-random arrangement of their own. Two cells' levels are lined up by the mean electrostatic potential at their N atoms. There is no vibrational, surface or interface energy.", "known_errors": ["The checks against measurements give mean differences, for r²SCAN+rVV10 unless another method is named. Our marks were set beforehand. A value's is in brackets, and changes between compositions or stresses have to be within 50% of their size, with 80% going the right way.", "The lattice constant a, against AlScN and GaScN films: 0.8% off on 13 values (mark 1%); the changes are 31% off; 9 of 9 go the right way. This met our marks.", "The ratio c/a, against AlScN, AlBN, GaScN and ZnMgO films: 0.9% off on 20 values (mark 1.5%); the changes are 33% off; 12 of 12 go the right way. This met our marks.", "The HSE06 gap, against AlScN, AlBN, AlYN and ZnMgO films: 12% off on 13 values (mark 10%); the changes are 39% off; 7 of 8 go the right way. This missed our marks.", "The dopant's share past which rock salt is lower than wurtzite, against where it first appears in films: 33% off on 4 values (mark 25%). This missed our marks. It's 49% against 35 to 40% in AlScN, 37% against 58% in ZnMgO, and 19% against 30% in AlCrN.", "Other dopants weren't checked, nor the effects of vacancies or strain.", "VASP's r²SCAN+rVV10 differs by 1% on 7 energies (of 339 meV per formula unit on average).", "In undoped crystals, on 33 energies (of 350 meV per formula unit on average), the differences from the RPA are 3% for r²SCAN+rVV10, 5% for r²SCAN, 9% for PBEsol, 6% for LDA and 4% for HSE06.", "A doped cell's stress-free phases are searched twice, the second time harder. So a lower form may remain.", "Another quasi-random arrangement of the dopants changed 36 energies between phases by 5% on average, and 27 meV per formula unit at most."], "doubts": ["Some of these results are doubtful; see the notes after them."], "energy_over_the_wurtzite_phase_meV_per_formula_unit": {"layered hexagonal (held flat)": {"r²SCAN+rVV10": 15.6, "r²SCAN": 26.7, "PBEsol": -4.3, "LDA": -17.4, "HSE06": 30.7, "methods_agree_on_the_sign": "no"}, "rock salt": {"r²SCAN+rVV10": -35.6, "r²SCAN": 8.3, "PBEsol": -84.9, "LDA": -113.1, "HSE06": -20.2, "methods_agree_on_the_sign": "no"}, "zinc blende": {"r²SCAN+rVV10": 3.1, "r²SCAN": 1.6, "PBEsol": 3.0, "LDA": -7.9, "HSE06": 3.5, "methods_agree_on_the_sign": "no"}}, "lowest_of_these": {"r²SCAN+rVV10": "rock salt", "r²SCAN": "wurtzite or zinc blende (within 2 meV)", "PBEsol": "rock salt", "LDA": "rock salt", "HSE06": "rock salt"}, "changes": {"from": "AlN, stress-free", "the layered hexagonal (held flat) phase's energy over the wurtzite phase's, in meV per formula unit": {"r²SCAN+rVV10": -201.8, "r²SCAN": -200.7, "PBEsol": -189.0, "LDA": -198.6, "HSE06": -185.2, "methods_agree_on_the_sign": "yes"}, "the rock salt phase's energy over the wurtzite phase's, in meV per formula unit": {"r²SCAN+rVV10": -336.5, "r²SCAN": -333.9, "PBEsol": -293.6, "LDA": -307.1, "HSE06": -310.6, "methods_agree_on_the_sign": "yes"}, "the zinc blende phase's energy over the wurtzite phase's, in meV per formula unit": {"r²SCAN+rVV10": -44.8, "r²SCAN": -46.7, "PBEsol": -41.5, "LDA": -53.0, "HSE06": -48.8, "methods_agree_on_the_sign": "yes"}, "the wurtzite phase's gap, in eV": {"r²SCAN+rVV10": -4.66, "r²SCAN": -4.65, "PBEsol": -3.97, "LDA": -4.33, "HSE06": -4.75, "methods_agree_on_the_sign": "yes"}, "the wurtzite phase's last filled and first empty levels, in eV": {"HSE06": [1.78, -2.97]}}, "phases": {"wurtzite": {"search": "PET-MAD relaxed 51 starts, of which 51 kept this phase, and r²SCAN+rVV10 refined 2.", "r²SCAN+rVV10": {"a_A": 3.27, "c_A": 4.993, "c_over_a": 1.527, "mean_u": 0.4002, "least_and_most_buckling_of_a_column_A": [0.12, 0.68], "volume_per_cation_site_A3": 23.11, "by_element": {"Al": {"coordination": 3.8, "bond_A": 1.887, "bader_charge_e": 2.49}, "Mg": {"coordination": 3.8, "bond_A": 2.063, "bader_charge_e": 1.7}, "W": {"coordination": 3.9, "bond_A": 1.881, "bader_charge_e": 2.48}, "N": {"coordination": 3.6, "bond_A": 1.932, "bader_charge_e": -2.19}}}, "r²SCAN": {"a_A": 3.272, "c_A": 5.018}, "PBEsol": {"a_A": 3.282, "c_A": 4.981}, "LDA": {"a_A": 3.259, "c_A": 4.903}, "gap_eV": {"r²SCAN+rVV10": 0.23, "r²SCAN": 0.25, "PBEsol": 0.14, "LDA": 0.09, "HSE06": 0.88}}, "layered hexagonal (held flat)": {"r²SCAN+rVV10": {"a_A": 3.422, "c_A": 4.272, "c_over_a": 1.248, "mean_u": 0.5, "least_and_most_buckling_of_a_column_A": [0.0, 0.0], "volume_per_cation_site_A3": 21.65, "by_element": {"Al": {"coordination": 4.3, "bond_A": 1.947, "bader_charge_e": 2.51}, "Mg": {"coordination": 4.6, "bond_A": 2.091, "bader_charge_e": 1.71}, "W": {"coordination": 4.5, "bond_A": 1.943, "bader_charge_e": 2.47}, "N": {"coordination": 4.3, "bond_A": 1.991, "bader_charge_e": -2.21}}, "moment_muB": 1.0}, "r²SCAN": {"a_A": 3.428, "c_A": 4.28}, "PBEsol": {"a_A": 3.431, "c_A": 4.27}, "LDA": {"a_A": 3.4, "c_A": 4.228}, "gap_eV": {"r²SCAN+rVV10": 0.0, "r²SCAN": 0.0, "PBEsol": 0.0, "LDA": 0.0, "HSE06": 0.0}}, "rock salt": {"search": "PET-MAD relaxed 51 starts, of which 51 kept this phase, and r²SCAN+rVV10 refined 2.", "r²SCAN+rVV10": {"a_A": 4.194, "volume_per_cation_site_A3": 18.44, "by_element": {"Al": {"coordination": 5.5, "bond_A": 2.04, "bader_charge_e": 2.53}, "Mg": {"coordination": 5.8, "bond_A": 2.149, "bader_charge_e": 1.71}, "W": {"coordination": 5.2, "bond_A": 1.989, "bader_charge_e": 2.61}, "N": {"coordination": 5.5, "bond_A": 2.071, "bader_charge_e": -2.23}}}, "r²SCAN": {"a_A": 4.202}, "PBEsol": {"a_A": 4.201}, "LDA": {"a_A": 4.162}, "gap_eV": {"r²SCAN+rVV10": 1.08, "r²SCAN": 1.14, "PBEsol": 0.82, "LDA": 0.71, "HSE06": 1.78}, "last_filled_and_first_empty_levels'_shifts_from_the_wurtzite_phase_eV": {"HSE06": [-0.35, 0.55]}}, "zinc blende": {"search": "PET-MAD relaxed 51 starts, of which 51 kept this phase, and r²SCAN+rVV10 refined 2.", "r²SCAN+rVV10": {"a_A": 4.541, "volume_per_cation_site_A3": 23.4, "by_element": {"Al": {"coordination": 3.7, "bond_A": 1.888, "bader_charge_e": 2.48}, "Mg": {"coordination": 3.8, "bond_A": 2.058, "bader_charge_e": 1.69}, "W": {"coordination": 3.8, "bond_A": 1.867, "bader_charge_e": 2.44}, "N": {"coordination": 3.6, "bond_A": 1.932, "bader_charge_e": -2.18}}}, "r²SCAN": {"a_A": 4.549}, "PBEsol": {"a_A": 4.55}, "LDA": {"a_A": 4.511}, "gap_eV": {"r²SCAN+rVV10": 0.84, "r²SCAN": 0.85, "PBEsol": 0.68, "LDA": 1.1, "HSE06": 1.52}, "last_filled_and_first_empty_levels'_shifts_from_the_wurtzite_phase_eV": {"HSE06": [-0.08, 0.56]}}}, "r²SCAN+rVV10_structure_of_the_wurtzite_phase": {"cell_A": [[9.809, 0.0, 0.0], [0.0, 11.326, 0.0], [0.0, 0.0, 9.986]], "fractional_positions": {"Al": "0.0003 0.0042 0.0062; 0.1581 0.2459 0.0015; 0.9914 0.0057 0.5022; 0.1592 0.2426 0.5022; 0.9901 0.1679 0.7558; 0.1575 0.4164 0.7528; 0.9953 0.6775 0.2620; 0.9846 0.5020 0.5080; 0.9873 0.6634 0.7587; 0.3345 0.1673 0.2638; 0.5136 0.4164 0.2609; 0.5095 0.2487 0.4448; 0.4984 0.9160 0.2573; 0.5157 0.9172 0.7483; 0.8378 0.2549 0.0077; 0.6706 0.0031 0.5029; 0.8323 0.2513 0.5063; 0.6808 0.1604 0.7477; 0.8361 0.4113 0.7519; 0.6808 0.5045 0.0049; 0.8446 0.9077 0.2562; 0.6727 0.5021 0.4942; 0.8289 0.7397 0.4994; 0.6682 0.6747 0.7543", "Mg": "0.9907 0.1615 0.2542; 0.9899 0.5018 0.9929; 0.1539 0.7530 0.0165; 0.1639 0.9203 0.2654; 0.1551 0.7496 0.4785; 0.3303 0.9946 0.0129; 0.5098 0.2463 0.0231; 0.3433 0.0036 0.4789; 0.5066 0.7470 0.9920; 0.3371 0.6833 0.2740; 0.3394 0.4969 0.4933; 0.5114 0.7555 0.5004; 0.3332 0.6746 0.6945; 0.6811 0.1645 0.2544; 0.8237 0.4158 0.2564; 0.8354 0.7436 0.0050; 0.6600 0.6720 0.2496; 0.8257 0.9061 0.7377", "W": "0.1628 0.4133 0.2565; 0.1551 0.9191 0.7231; 0.3330 0.1694 0.7464; 0.5024 0.4127 0.7432; 0.3333 0.4933 0.0008; 0.6748 0.0013 0.0001", "N": "0.9921 0.9950 0.1894; 0.1762 0.2559 0.1909; 0.9966 0.1691 0.4639; 0.1493 0.4069 0.4433; 0.9944 0.0095 0.6990; 0.1635 0.2489 0.6995; 0.0014 0.1702 0.9437; 0.1755 0.4069 0.9426; 0.0182 0.4969 0.2017; 0.1563 0.7473 0.2224; 0.9839 0.6530 0.4472; 0.1578 0.9318 0.4956; 0.0015 0.4934 0.6993; 0.1417 0.7605 0.7054; 0.0024 0.6645 0.9371; 0.1557 0.9318 0.9176; 0.3413 0.0130 0.2156; 0.4919 0.2540 0.2292; 0.3310 0.1866 0.4586; 0.5162 0.4121 0.4515; 0.3413 0.0088 0.7097; 0.5064 0.2455 0.7148; 0.3224 0.1765 0.9298; 0.5018 0.4196 0.9349; 0.3323 0.4878 0.1960; 0.4934 0.7670 0.1918; 0.3328 0.6663 0.4828; 0.5204 0.9284 0.4407; 0.3338 0.4768 0.7066; 0.5115 0.7607 0.7167; 0.3237 0.6402 0.9489; 0.5145 0.9332 0.9380; 0.6726 0.9898 0.1847; 0.8374 0.2540 0.1863; 0.6731 0.1680 0.4614; 0.8315 0.4128 0.4667; 0.6606 0.0084 0.6935; 0.8343 0.2496 0.7004; 0.6794 0.1637 0.9428; 0.8205 0.4074 0.9368; 0.6513 0.4947 0.1848; 0.8407 0.7526 0.2074; 0.6747 0.6562 0.4559; 0.8356 0.9182 0.4518; 0.6602 0.4930 0.6978; 0.8320 0.7336 0.6898; 0.6702 0.6508 0.9357; 0.8339 0.9299 0.9454"}}, "notes_on_the_results": {"doubts": ["The search for electronic states lowered the layered phase by 0.05 eV a cell in r²SCAN+rVV10, 0.04 eV a cell in r²SCAN, 0.03 eV a cell in PBEsol and 0.19 eV a cell in HSE06. The lower energy is used, but the atoms weren't relaxed again in that state.", "In r²SCAN+rVV10 the layered phase has almost no gap, for which these k-points are few.", "In the r²SCAN+rVV10 relaxation's own k-point and electronic state, the layered phase lies at 19.2 meV per formula unit, and not 15.6."]}, "run_times": ["one phase's search with PET-MAD, and its r²SCAN+rVV10 relaxations in our DFT code, 6 runs (96 atoms): 136 to 568 s each on 8 vCPUs (AMD EPYC 9755, Intel Xeon).", "one route's r²SCAN+rVV10 relaxations and elastic bands in our DFT code, with starts and steps from PET-MAD (96 atoms): 1,744 s on 8 vCPUs (AMD EPYC 9755).", "r²SCAN+rVV10 single points in our DFT code, with a search for lower electronic states and Bader charges (96 atoms): 2,131 s on 8 vCPUs (AMD EPYC 9755).", "the phases, bands and saddle relaxed again in r²SCAN, in our DFT code, with steps from PET-MAD (96 atoms): 1,295 s on 8 vCPUs (AMD EPYC 9755).", "r²SCAN single points in our DFT code, with a search for lower electronic states (96 atoms): 1,788 s on 8 vCPUs (AMD EPYC 9755).", "the phases, bands and saddle relaxed again in PBEsol, in our DFT code, with steps from PET-MAD (96 atoms): 1,268 s on 8 vCPUs (AMD EPYC 9755).", "PBEsol single points in our DFT code, with a search for lower electronic states (96 atoms): 1,630 s on 8 vCPUs (AMD EPYC 9755).", "the phases, bands and saddle relaxed again in LDA, in our DFT code, with steps from PET-MAD (96 atoms): 798 s on 8 vCPUs (AMD EPYC 9755).", "LDA single points in our DFT code, with a search for lower electronic states (96 atoms): 449 s on 8 vCPUs (AMD EPYC 9755).", "HSE06 single points in our DFT code, with a search for lower electronic states (96 atoms): 185 s on one H100."]}